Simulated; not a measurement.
{"formula": "Ba2ScTaS6", "space_group": "R-3m", "property": "orbital make-up of the electronic states", "method": {"name": "r²SCAN, with Löwdin's projections of the states", "program": "our DFT code", "known_error": "In our tests on 61 crystals, our DFT code and VASP agreed within 0.05 eV on a centre and 1 point on a share nine times in ten, but another choice of orbitals often changes a share by 10 to 60% of itself, and typically moves a centre by 0.1 eV, or by 0.3 for an early metal's d and 0.7 for a metal's p."}, "notes": ["Our DFT code projects the states on free atoms' orbitals, made orthogonal by Löwdin's method, and our own script averages over energy, so counts and shares are approximate.", "A shell's centre is the mean energy of the middle 80% of its filled states, over all its element's atoms, and its marks are the means around their 10% and 90% points. Its count includes its share of the bonds, so a formally empty shell has one too.", "Energies are from the valence-band top, and states are counted down to −17 eV. A shell may have gaps between its marks, so its centre is a mean and needn't be a level. Weight in a distant band can pull a mark far out, and the centre too.", "The shares of the highest filled and the lowest empty state are means over any states that are degenerate with them. Those within 0.3 eV can differ, since a flatter band nearby can outweigh that state.", "The rest of the states lies in shells that aren't named, such as most elements' outer s, or in no orbital, as between the atoms. Most metals' empty p shells aren't projected on, so their neighbours' counts and shares take in part of that weight.", "The empty d shell of Ba is projected on for the shares, and not for the counts.", "The d shells of Ba and Sc are wide enough to take in part of the neighbours' states, so their weight in the filled states can be too high.", "These states are calculated without spin–orbit coupling, which would split Ba 5p and Ta 5d."], "caution": "The crystal's structure or ground state is in some doubt; see the notes after the results.", "structure": {"cell": {"a": 6.947, "c": 35.265}, "sites": [["Ba", "6c", 0, 0, 0.1275], ["Ba", "6c", 0, 0, 0.292], ["Sc", "6c", 0, 0, 0.4127], ["Ta", "3a", 0, 0, 0], ["Ta", "3b", 0, 0, 0.5], ["S", "18h", 0.1629, 0.8371, 0.0398], ["S", "18h", 0.165, 0.835, 0.4591]], "relaxed_in": "r²SCAN", "starting_structure": "a calculated one from the Alexandria database"}, "values": {"filled_shells": {"Ba 5p": {"electrons_per_atom": 6.0, "centre_eV": -12.96, "lower_mark_eV": -13.4, "upper_mark_eV": -12.1}, "Sc 3d": {"electrons_per_atom": 1.8, "centre_eV": null, "lower_mark_eV": null, "upper_mark_eV": -1.2}, "Ta 5d": {"electrons_per_atom": 3.6, "centre_eV": null, "lower_mark_eV": null, "upper_mark_eV": -2.4}, "S 3p": {"electrons_per_atom": 4.9, "centre_eV": -2.42, "lower_mark_eV": -4.2, "upper_mark_eV": -0.7}}, "shares_within_0.3_eV_of_the_valence_band_top_percent": {"S 3p": 96, "Ba 5d": 2, "the rest": 1}, "shares_within_0.3_eV_of_the_conduction_band_bottom_percent": {"Ta 5d": 45, "Sc 3d": 26, "S 3p": 19, "Ba 5d": 5, "the rest": 4}, "shares_of_the_highest_filled_state_percent": {"S 3p": 99, "the rest": 1}, "shares_of_the_lowest_empty_state_percent": {"Ta 5d": 49, "Sc 3d": 29, "S 3p": 12, "Ba 5d": 6, "the rest": 4}}, "ground_state": {"method": "r²SCAN", "program": "our DFT code", "energy_above_hull_meV_per_atom": 39, "magnetic_order": "none"}, "notes_on_the_results": {"notes": ["Part of Sc 3d lies far down, among the s bands, which pull its lower mark down to −10.1 eV, and can pull its centre too, which comes out at −3.28 eV, so neither is given as a value.", "Part of Ta 5d lies far down, among the s bands, which pull its lower mark down to −10.9 eV, and can pull its centre too, which comes out at −4.26 eV, so neither is given as a value.", "The highest energy at which Ba 5p holds most of the states is −12.61 eV, with no empty range between that and the next filled states.", "The remaining notes are on the crystal's structure and ground state.", "In r²SCAN, a gap as narrow as this crystal's is often half the real one, or less."]}, "run_times": {"this_property": ["Our DFT code, r²SCAN single point with density of states, 2 runs (20 atoms, 5×5×5 k-mesh, 10×10×10 k-mesh for the density of states): 42 to 46 s each on 16 vCPUs (AMD EPYC).", "Of these, the runs added for the analysis of the shells (methods run: r²SCAN) used 12 vCPU-minutes.", "Of these, the runs added for the analysis of the band edges (methods run: r²SCAN) used 11 vCPU-minutes.", "A calculation may also rest on runs that weren't added for it."]}}